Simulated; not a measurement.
{"title": "A matched pair for the selective deposition of Mo: MoO₂Cl₂, with no inhibitor, on H-terminated SiGe and on HfO₂", "precursor": "MoO₂Cl₂ [dichlorodioxomolybdenum]", "co-reactant": "H₂ [hydrogen]", "series": ["Selective deposition: MoO₂Cl₂ [dichlorodioxomolybdenum], with no inhibitor, on two surfaces. The first is each member in turn, and the second is amorphous HfO₂ with 6.7 OH per nm²"], "method": "Plane-wave PAW DFT, on periodic slabs. Learned potentials quenched any glass and proposed the poses and paths, and r²SCAN+rVV10 refined the lowest, so it gives the structures, bond lengths and charges. The other functionals' energies are single points on those structures, with hybrids only where the slab has a gap. A lower pose or path may exist, and only a few sorts of first reaction were searched.", "known_errors": "Such calculations failed our test of whether they predict a measured selectivity. A kinetic rule, which we fixed beforehand, turned their energies into a call of growth on one surface, on the other, or with no selectivity. It was right for 22 of 50 published cases (44%), where always saying “no selectivity” is right for 25. Of the 25 selective cases it got 6 and had 3 backwards, and it called 9 of the other 25 selective. Where all the functionals agreed it was right for 19 of 38. On 24 further cases it got 11, as does that same guess. This tests the slabs, the energies and that rule together, and says nothing of any one energy's accuracy. The simpler comparisons of rates that are given here weren't tested themselves, and neither they nor the methods' agreement should be read as a forecast of whether or where a film grows. Each surface is one small, ideal patch, which is taken to stay as it is. A rate is that of the most reactive site that was found, however scarce, so a face with few such sites can seem as reactive as one with many. Steps, grain boundaries, dirt, later reactions, the precursor's decomposition in the gas and the growth of nuclei are left out, so a ratio of first steps' rates isn't a film's selectivity. This method's transition states missed our check against measurements: r²SCAN+rVV10 put 18 of 19, mostly of small molecules on silicon and metals, lower against the gas than experiments do, and was off by 0.38 eV on average (76% of their mean size, or 3.7 decades in a rate at 250 °C), and rev-vdW-DF2 by 0.30 eV (59%). A second check judged r²SCAN+rVV10's mean errors by pass marks that we fixed beforehand. Its measurements are mostly of small molecules, and its desorptions mostly of weakly bound ones, near 200 K. The 55 free-energy barriers to desorption from metals were 22% off, mostly too high, which passes, but is no better than guessing one value for all (rev-vdW-DF2 was 30% off, mostly too low, and misses). Without Au and Ag r²SCAN+rVV10's error is 32%, which would miss. The 31 on bare oxides and graphite were 18% off, which passes (rev-vdW-DF2 was 29% off, and misses). The 20 prefactors of desorption were 1.5 decades off, mostly too high, which only just passes, but is no better than guessing one value for all. The 16 free-energy barriers to a first reaction on metals were 26% off, mostly too low, which misses (rev-vdW-DF2 was 26% off, mostly too low, and misses). The 14 free-energy barriers to a layer's decomposition on metals were 51% off, mostly too high, which misses, and is no better than guessing one value for all (rev-vdW-DF2 was 50% off, and misses). The worst was four times too high, in a perfect layer that left its fragments no free site, and 3 more layers gave no value. The 10 chances that a precursor reacts at a collision were 4.2 decades off, too high in 8, which misses, and is no better than guessing one value for all (rev-vdW-DF2 was 4.0 decades off, too high in 8, and misses). About half of those references are our estimates from the dose that saturates a face, whereas the calculation is for its best site. The 12 chances that H₂ or CH₄ reacts at a collision with a metal were 1.6 decades off, too high in 12, which passes (rev-vdW-DF2 was 1.0 decades off, too high in 10, and passes). The 43 full layers' densities were 27% off, which misses. On metals the outcome was right for 42 of 43 molecules that react on heating, and 18 of 27 that leave whole, which misses. Another 5 of its slowest cases hadn't ended. No rate was checked for a precursor of Mo, Ru or Hf, on a native oxide, or for any precursor on a layer. Our H-terminated SiGe(100) is taken to keep all its H, but a dimer's loss of H₂ costs only 1.7 eV on average in r²SCAN+rVV10. So a hot face has some bare dimers, whose reactions are left out, and can outweigh those that are given.", "definitions": "Energies are electronic ones, in eV, with no zero-point term. A binding energy, a top and a reaction energy count from the surface and the molecule apart, and are negative where they lie lower. A reaction's top is its highest saddle, or what stands in for one, and its products may lie higher still. Its barrier is that top above the whole molecule's bound state, as it's given. No barrier was searched between that state and the gas or a path's start, so the desorption barrier is taken as the binding's size. A reaction's values are those of the site where its path was followed, and its product may lie lower at another. A table of the fastest reaction's rates takes each method's own fastest at each temperature. A star marks what is bound to the surface, and ·H a molecule or ligand that has taken up a hydrogen.", "rates": {"about": "Rates are by transition-state theory, from each named method's energies on r²SCAN+rVV10's structures, with a value for each temperature. The spread is the range of the methods' logarithms. rev-vdW-DF2 and optB88-vdW are close kin, so their agreement shows little. Gases are ideal, with their translation, rigid rotation, symmetry number and spin. Calculated vibrations are r²SCAN+rVV10's harmonic ones, of the whole molecule and of the surface's light atoms that it engages. A small imaginary one counts as real, and any under 50 cm⁻¹ is raised to that. Estimated vibrations come from a rule of ours, which turns a gas's rigid motions into soft vibrations and is fitted to calculated ones, so their prefactors are only typical ones. On 919 calculated states, most of them outside that fit, it misses the free energy's thermal part by 12% on average (about 13-fold in a rate at 280 °C), and by far more with bulky ligands, so it's shifted to match a like calculated state where there is one. Where H₂ meets a precursor's fragment, the estimate for a top or an added product is instead the median of the like calculated ones, which misses those by 7% on average. Every site is taken to cover 0.2 nm², to match the calculated one, to ignore its neighbours and to trap each molecule that strikes it while it's empty. Desorption follows from that by detailed balance. “At once” marks a constant over kT/h, about 10¹³ s⁻¹, where this theory fails and no spread is given. A reaction's rate is how fast an unreacted site is converted for good, if that were its only reaction. A product can fall back until its by-product leaves, or until a further step uses it up, which is assumed to take a second. Only the time that a site spends unreacted is counted, so a rate can exceed that step's. The rate includes the wait for a molecule, so it can't exceed the collisions, and methods that all reach that limit may still differ on the barrier. Tunnelling, other conformers and a weakly bound molecule's free gliding are left out, so the spread isn't the whole error. These are single steps on an ideal face, and not rates of growth.", "celsius": [250, 400, 550], "pressures_Pa": {"precursor": 10, "co-reactant": 100}}, "surfaces": {"H-terminated SiGe": {"is": "Si₀.₅Ge₀.₅(100)-(2×1), with one H on each dimer atom", "note": "The alloy is one random arrangement, with each layer half Ge and every dimer Si–Ge, whereas Ge gathers at a real face.", "slab's_band_edges_from_the_vacuum_eV": {"r²SCAN+rVV10": {"highest_filled": -5.06, "lowest_empty": -3.38}, "HSE06-D3(BJ)": {"highest_filled": -5.27, "lowest_empty": -3.2}}}, "HfO₂": {"is": "amorphous HfO₂ with 6.7 OH per nm²", "note": "This is one patch of 1.2 nm² of one glass, whose sites differ from each other and from other patches'.", "slab's_band_edges_from_the_vacuum_eV": {"r²SCAN+rVV10": {"highest_filled": -5.69, "lowest_empty": -1.4}, "HSE06-D3(BJ)": {"highest_filled": -6.39, "lowest_empty": -1.07}}}}, "precursor_on_the_clean_surfaces": {"H-terminated SiGe": {"cell": "1.22 nm², 80 atoms before the gas, 2×2 k-points and 540 eV", "whole_molecule": {"held_by": "no bond or hydrogen bond, going by distances", "shortest_distances_Å": {"its Mo to the face's H": 2.54}, "binding_energy_eV": {"r²SCAN+rVV10": -0.46, "rev-vdW-DF2": -0.38, "optB88-vdW": -0.53, "HSE06-D3(BJ)": -0.67, "spread": "0.29 eV (63%)"}, "vibrations": "calculated", "desorption": {"log10_rate_constant_per_second": {"r²SCAN+rVV10": ["at once", "at once", "at once"], "rev-vdW-DF2": ["at once", "at once", "at once"], "optB88-vdW": [12.5, "at once", "at once"], "HSE06-D3(BJ)": [11.2, 12.3, 13.0]}}}, "fastest_reaction_by_r²SCAN+rVV10_at_400_C": {"equation": "Ge–H* + MoO₂Cl₂ → Ge–Cl* + MoHO₂Cl", "sort": "a swap of its Cl for the hydrogen of the face's Ge–H", "lengths_at_its_top_Å": {"Ge–H, parting": 1.97, "Ge–Cl, forming": 2.56, "Mo–H, forming": 1.79}, "barrier_eV": {"r²SCAN+rVV10": 0.92, "rev-vdW-DF2": 0.78, "optB88-vdW": 0.79, "HSE06-D3(BJ)": 0.86, "spread": "0.14 eV (15%)"}, "reaction_energy_with_the_by_product_in_the_gas_eV": {"r²SCAN+rVV10": 0.7, "rev-vdW-DF2": 0.61, "optB88-vdW": 0.58, "HSE06-D3(BJ)": 0.55, "spread": "0.15 eV (21%)"}, "desorption_barrier_of_the_by_product_eV": {"r²SCAN+rVV10": 0.47, "rev-vdW-DF2": 0.4, "optB88-vdW": 0.51, "HSE06-D3(BJ)": 0.65, "spread": "0.25 eV (53%)"}, "vibrations": "calculated", "log10_prefactor_per_second_at_400_C": 12.3}, "log10_rate_of_the_fastest_reaction_per_site_per_second": {"r²SCAN+rVV10": [-5.3, -4.2, -3.4], "rev-vdW-DF2": [-4.8, -3.8, -3.1], "optB88-vdW": [-3.5, -2.8, -2.2], "HSE06-D3(BJ)": [-2.8, -2.2, -1.8], "spread": [2.5, 2.0, 1.6]}, "other_reactions": [{"equation": "Si–H* + MoO₂Cl₂ → Si–(MoO₂Cl₂·H)*", "r²SCAN+rVV10": {"reaction_energy_eV": -0.66}, "notes_on_the_results": {"doubts": ["At 400 °C its product mostly falls back."]}}, {"equation": "Si–H* + MoO₂Cl₂ → Si–Cl* + MoHO₂Cl", "r²SCAN+rVV10": {"reaction_energy_with_the_by_product_in_the_gas_eV": 0.53}}, {"equation": "MoO₂Cl₂ → MoO₂Cl₂*, with new covalent bonds", "doubts": ["Some of these results are doubtful; see the notes after them."], "r²SCAN+rVV10": {"reaction_energy_eV": -1.07}, "notes_on_the_results": {"doubts": ["At 400 °C its product mostly falls back.", "The total spin changes on its way, and that crossing wasn't calculated.", "Its reaction energy is that of a lower form of the product, to which no way was calculated."]}}, {"equation": "Ge–H* + MoO₂Cl₂ → Ge–(MoO₂Cl₂·H)*", "doubts": ["Some of these results are doubtful; see the notes after them."], "r²SCAN+rVV10": {"reaction_energy_eV": -0.15}, "notes_on_the_results": {"doubts": ["At 400 °C its product mostly falls back.", "Its saddle is DFT's version of a proposed path's top, and wasn't joined to the reactants and the product, so a higher one may lie on the way."]}}, {"equation": "Ge–H* + MoO₂Cl₂ → Ge–MoO₂Cl* + HCl", "r²SCAN+rVV10": {"reaction_energy_with_the_by_product_in_the_gas_eV": 0.45}}, {"equation": "MoO₂Cl₂ → MoO₂Cl* + Cl*, opening one of the face's Si–Ge bonds", "r²SCAN+rVV10": {"reaction_energy_eV": -0.15}, "notes_on_the_results": {"doubts": ["At 400 °C its product mostly falls back."]}}]}, "HfO₂": {"cell": "1.19 nm², 105 atoms before the gas, 1×1 k-points and 540 eV", "doubts": ["Some of these results are doubtful; see the notes after them."], "whole_molecule": {"held_by": "2 bonds between its Mo and the face's O, 1 bond between its O and the face's Hf, 1 hydrogen bond between its Cl and the face's H and 1 hydrogen bond between its O and the face's H", "shortest_distances_Å": {"its Mo to the face's O": 2.07, "its O to the face's Hf": 2.21, "its Cl to the face's H": 2.14}, "its_most_stretched_bond": "Mo–Cl, by 9%", "bader_charge_of_the_bound_molecule_e": -0.22, "binding_energy_eV": {"r²SCAN+rVV10": -1.92, "rev-vdW-DF2": -1.5, "optB88-vdW": -1.7, "HSE06-D3(BJ)": -1.88, "ωB97M-V": -1.86, "spread": "0.42 eV (22%)"}, "vibrations": "calculated", "desorption": {"log10_prefactor_per_second_at_400_C": 18.1, "log10_rate_constant_per_second": {"r²SCAN+rVV10": [0.8, 4.7, 7.1], "rev-vdW-DF2": [4.8, 7.8, 9.7], "optB88-vdW": [3.0, 6.4, 8.5], "HSE06-D3(BJ)": [1.3, 5.0, 7.4], "ωB97M-V": [1.4, 5.1, 7.5], "spread": [4.0, 3.1, 2.6]}}}, "fastest_reaction_by_r²SCAN+rVV10_at_400_C": {"equation": "O–H* + MoO₂Cl₂ → O–MoO₂Cl* + HCl", "doubts": ["Some of these results are doubtful; see the notes after them."], "sort": "exchange of its Cl with the face's O–H", "lengths_at_its_top_Å": {"O–H, parting": 1.37, "H–Cl, forming": 1.44, "Mo–O, forming": 1.89}, "barrier_eV": {"r²SCAN+rVV10": 0.59, "rev-vdW-DF2": 0.48, "optB88-vdW": 0.54, "HSE06-D3(BJ)": 0.46, "ωB97M-V": 0.71, "spread": "0.25 eV (42%)"}, "reaction_energy_with_the_by_product_in_the_gas_eV": {"r²SCAN+rVV10": -1.02, "rev-vdW-DF2": -0.77, "optB88-vdW": -0.89, "HSE06-D3(BJ)": -1.1, "ωB97M-V": -1.01, "spread": "0.33 eV (32%)"}, "the_same_with_the_product_settled_to_a_lower_form_which_the_rates_do_not_use_eV": {"r²SCAN+rVV10": -1.22, "rev-vdW-DF2": -0.93, "optB88-vdW": -1.05, "HSE06-D3(BJ)": -1.31, "ωB97M-V": -1.21, "spread": "0.38 eV (31%)"}, "desorption_barrier_of_the_by_product_eV": {"r²SCAN+rVV10": 0.36, "rev-vdW-DF2": 0.33, "optB88-vdW": 0.36, "HSE06-D3(BJ)": 0.38, "ωB97M-V": 0.28, "spread": "0.10 eV (28%)"}, "vibrations": "calculated", "log10_prefactor_per_second_at_400_C": 12.4, "notes_on_the_results": {"doubts": ["An approximate top stands in for its transition state, so its rate is rough.", "Its top is a saddle that a separate search of ours found, and wasn't converged again here."]}}, "log10_rate_of_the_fastest_reaction_per_site_per_second": {"r²SCAN+rVV10": [4.2, 4.2, 4.1], "rev-vdW-DF2": [4.2, 4.2, 4.0], "optB88-vdW": [4.2, 4.2, 4.1], "HSE06-D3(BJ)": [4.2, 4.2, 4.1], "ωB97M-V": [4.2, 4.2, 4.1], "spread": [0.0, 0.0, 0.1]}, "other_reactions": [{"equation": "MoO₂Cl₂ → MoO₂Cl* + Cl*", "doubts": ["Some of these results are doubtful; see the notes after them."], "r²SCAN+rVV10": {"reaction_energy_eV": -1.87}, "notes_on_the_results": {"doubts": ["At 400 °C its product mostly falls back.", "One of its bonds parts where no saddle was located, so its saddle is that of another stage.", "Its saddle is very loose, or another motion's."]}}, {"equation": "O–H* + MoO₂Cl₂ → O–MoOCl₂(OH)*", "doubts": ["Some of these results are doubtful; see the notes after them."], "r²SCAN+rVV10": {"reaction_energy_eV": -1.96}, "notes_on_the_results": {"doubts": ["At 400 °C its product mostly falls back.", "Its reaction energy is that of a lower form of the product, to which no way was calculated."]}}], "notes_on_the_results": {"doubts": ["D3's coefficients for Mo switch near these structures, by a step of about 0.09 eV for each such atom, so HSE06-D3(BJ)'s values are less sure."]}}}, "co_reactant_on_what_the_precursor_leaves_at_250_C": {"HfO₂": {"the_fragment": "It's the product of O–H* + MoO₂Cl₂ → O–MoO₂Cl* + HCl. The fragment is taken as given. By r²SCAN+rVV10 at 250 °C and 10 Pa it forms at 10^4.2 s⁻¹ for each site. That first reaction has doubts of its own. An atom that is called the face's may be the fragment's.", "cell": "1.19 nm², 108 atoms before the gas, 1×1 k-points and 540 eV", "doubts": ["Some of these results are doubtful; see the notes after them."], "whole_molecule": {"held_by": "no bond or hydrogen bond, going by distances", "shortest_distances_Å": {"its H to the face's Hf": 3.26}, "bader_charge_of_the_bound_molecule_e": 0.0, "binding_energy_eV": {"r²SCAN+rVV10": -0.11, "rev-vdW-DF2": -0.09, "optB88-vdW": -0.12, "HSE06-D3(BJ)": -0.13, "ωB97M-V": -0.13, "spread": "0.04 eV (36%)"}, "vibrations": "calculated", "desorption": {"log10_prefactor_per_second_at_400_C": 12.9, "log10_rate_constant_per_second": {"r²SCAN+rVV10": [12.9, 12.9, 12.9], "rev-vdW-DF2": ["at once", 13.1, 13.0], "optB88-vdW": [12.8, 12.9, 12.8], "HSE06-D3(BJ)": [12.7, 12.8, 12.8], "ωB97M-V": [12.7, 12.8, 12.8], "spread": [null, 0.3, 0.2]}}}, "fastest_reaction_by_r²SCAN+rVV10_at_400_C": {"equation": "MoO₂Cl* + H₂ → MoHO₂* + HCl", "sort": "transfer of its hydrogen to the fragment's Cl", "lengths_at_its_top_Å": {"H–H, parting": 0.98, "H–Cl, forming": 1.57, "Mo–H, forming": 1.86}, "barrier_eV": {"r²SCAN+rVV10": 1.25, "rev-vdW-DF2": 1.19, "optB88-vdW": 1.25, "HSE06-D3(BJ)": 1.26, "ωB97M-V": 1.45, "spread": "0.26 eV (21%)"}, "top_eV": {"r²SCAN+rVV10": 1.14, "rev-vdW-DF2": 1.1, "optB88-vdW": 1.13, "HSE06-D3(BJ)": 1.13, "ωB97M-V": 1.32, "spread": "0.22 eV (19%)"}, "reaction_energy_with_the_by_product_in_the_gas_eV": {"r²SCAN+rVV10": 1.45, "rev-vdW-DF2": 1.33, "optB88-vdW": 1.4, "HSE06-D3(BJ)": 1.32, "ωB97M-V": 1.21, "spread": "0.24 eV (17%)"}, "desorption_barrier_of_the_by_product_eV": {"r²SCAN+rVV10": 0.41, "rev-vdW-DF2": 0.37, "optB88-vdW": 0.4, "HSE06-D3(BJ)": 0.39, "ωB97M-V": 0.15, "spread": "0.26 eV (63%)"}, "vibrations": "calculated", "log10_prefactor_per_second_at_400_C": 10.5}, "log10_rate_of_the_fastest_reaction_per_site_per_second": {"r²SCAN+rVV10": [-7.9, -5.2, -3.6], "rev-vdW-DF2": [-7.3, -4.9, -3.4], "optB88-vdW": [-7.6, -5.1, -3.5], "HSE06-D3(BJ)": [-7.6, -5.1, -3.5], "ωB97M-V": [-9.5, -6.6, -4.7], "spread": [2.2, 1.7, 1.3]}, "other_reactions": [{"equation": "MoO₂Cl* + H₂ → MoHOCl(OH)*", "r²SCAN+rVV10": {"top_eV": 1.35, "reaction_energy_eV": 0.51}, "notes_on_the_results": {"doubts": ["At 400 °C its product mostly falls back."]}}], "notes_on_the_results": {"doubts": ["D3's coefficients for Mo switch near these structures, by a step of about 0.09 eV for each such atom, so HSE06-D3(BJ)'s values are less sure."]}}}, "comparison": {"about": "These are calculated steps on ideal slabs, and no forecast of whether or where a film grows, even where the methods agree. A rule that we built on such steps called 22 of 50 published cases of selective deposition rightly (44%), where always saying “no selectivity” gets 25. What follows comes from the same states as the rates above. The precursor's uptake is how often an empty site gains it for at least a second. Where the bound molecule stays that long, every collision is assumed to count, less any that a calculated saddle before that state turns back. Otherwise it's the collisions times the chance of its likeliest reaction that leaves its central atom there. It has a range where a product can fall back or carry that atom off, or where the whole molecule, if it ignored its neighbours, would fill most sites but leaves within a second, as the further step that uses that state up takes a second or no time. Where r²SCAN+rVV10 has a by-product leave within that second, its calculated exit is the further step, and gives no range.", "log10_of_the_precursor's_uptake_on_H-terminated SiGe_over_that_on_HfO₂": {"r²SCAN+rVV10": ["-9.8 to -7.1", "-9.1 to -6.5", "-8.1 to -6.0"], "rev-vdW-DF2": ["-9.9 to -7.3", "-9.2 to -6.6", "-8.0 to -6.0"], "optB88-vdW": ["-8.6 to -6.2", "-8.5 to -5.8", "-7.5 to -5.5"], "HSE06-D3(BJ)": ["-8.2 to -5.4", "-7.3 to -5.1", "-6.5 to -4.9"], "spread": [1.9, 1.9, 1.6]}, "at_400_C": "By r²SCAN+rVV10, on H-terminated SiGe the precursor is taken up by reacting (Ge–H* + MoO₂Cl₂ → Ge–MoO₂Cl* + HCl), at about 10^-5 s⁻¹, or at about 10^-2 s⁻¹ if the product of another path (Si–H* + MoO₂Cl₂ → Si–(MoO₂Cl₂·H)*), which can fall back, is used up at once. On H-terminated SiGe every H is taken to stay, but some may leave as H₂ at this temperature, and the uptake at the freed atoms, which is left out, could be far faster and so overturn any lead of the other face's. On HfO₂ the precursor is taken up by reacting (O–H* + MoO₂Cl₂ → O–MoO₂Cl* + HCl), at very roughly 10^4 s⁻¹. On HfO₂ the top is approximate, so the rate is rough. Its calculated uptake is at least tenfold faster on HfO₂ by all 4 methods."}}